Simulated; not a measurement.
{"series": "A molecule parts over two of the surface's atoms (the proton's relay: H₂O; the surface: hydroxylated monoclinic HfO₂(001), with 7.6 bridging OH per nm²; the atoms to which its halves are drawn: Hf and OH)", "what_changes": "the etchant", "about": "These values are gathered from the members' own records, and the series may have further members that aren't given here. A pair of members is compared in the methods that have both. The methods disagree on it if two put it in opposite orders, each by more than any stated margin, and it's otherwise too close to tell if one is within that margin. Signs are counted likewise. A percentage is null where the mean size is within the margin. Agreement between methods doesn't show that they're right.", "quantities": [{"quantity": "the largest rise on the whole way from the reactants to the products, any desorption included, in eV", "methods_and_checks": ["Plane-wave PAW DFT on slabs in the DFT code, with no zero-point terms. A learned potential proposed the structures, r²SCAN+rVV10 converged them, and any other method is a single point on those. This sort of step hasn't been checked against measurements. Where 17 saddles from the same search were set against experiments, mostly for small molecules on silicon and metals, r²SCAN+rVV10's energy from the gas was off by 0.38 eV on average (70% of their mean size), and too low in 16. RPBE has no dispersion term, so can put a state that dispersion binds, as it does a large adsorbed molecule, far too high. The methods' agreement is therefore also counted without it."], "members": [{"member": "HCl", "note": "No saddle was found. It includes the relay's own desorption. In r²SCAN+rVV10 its surface after the step lies 0.21 eV above the lowest product found, so a better way to the gas may need up to that much less.", "r²SCAN+rVV10": 2.12, "HSE06-D3(BJ)": 1.9, "rev-vdW-DF2": 1.79, "RPBE": 0.63, "ωB97M-V": 2.01}, {"member": "HF", "note": "Its own record lists a doubt. It includes the relay's own desorption. In r²SCAN+rVV10 its surface after the step lies 0.66 eV above the lowest product found, so a better way to the gas may need up to that much less.", "r²SCAN+rVV10": 1.98, "HSE06-D3(BJ)": 1.76, "rev-vdW-DF2": 1.67, "RPBE": 0.61, "ωB97M-V": 1.89}], "agreement": {"margin": 0.03, "all methods but RPBE": {"on_each_member's_sign": {"agree": 2, "disagree": 0}, "on_each_pair's_order": {"agree": 1, "disagree": 0}}, "all methods": {"on_each_member's_sign": {"agree": 2, "disagree": 0}, "on_each_pair's_order": {"agree": 0, "disagree": 0, "too_close_to_tell": 1}}, "HSE06-D3(BJ) against r²SCAN+rVV10": {"on_each_member's_sign": {"agree": 2, "disagree": 0}, "on_each_pair's_order": {"agree": 1, "disagree": 0}, "mean_difference": -0.22, "mean_absolute_difference_as_percent_of_the_mean_size": 10.7, "mean_absolute_difference_in_changes_between_members_as_percent_of_their_mean_size": 0.0}, "rev-vdW-DF2 against r²SCAN+rVV10": {"on_each_member's_sign": {"agree": 2, "disagree": 0}, "on_each_pair's_order": {"agree": 1, "disagree": 0}, "mean_difference": -0.32, "mean_absolute_difference_as_percent_of_the_mean_size": 15.6, "mean_absolute_difference_in_changes_between_members_as_percent_of_their_mean_size": 14.3}, "ωB97M-V against r²SCAN+rVV10": {"on_each_member's_sign": {"agree": 2, "disagree": 0}, "on_each_pair's_order": {"agree": 1, "disagree": 0}, "mean_difference": -0.1, "mean_absolute_difference_as_percent_of_the_mean_size": 4.9, "mean_absolute_difference_in_changes_between_members_as_percent_of_their_mean_size": 14.3}, "RPBE against r²SCAN+rVV10": {"on_each_member's_sign": {"agree": 2, "disagree": 0}, "on_each_pair's_order": {"agree": 0, "disagree": 0, "too_close_to_tell": 1}, "mean_difference": -1.43, "mean_absolute_difference_as_percent_of_the_mean_size": 69.8, "mean_absolute_difference_in_changes_between_members_as_percent_of_their_mean_size": 85.7}}}, {"quantity": "the reaction energy, in eV", "methods_and_checks": ["Plane-wave PAW DFT on slabs in the DFT code, with no zero-point terms. A learned potential proposed the structures, r²SCAN+rVV10 converged them, and any other method is a single point on those. This sort of step hasn't been checked against measurements. Where 17 saddles from the same search were set against experiments, mostly for small molecules on silicon and metals, r²SCAN+rVV10's energy from the gas was off by 0.38 eV on average (70% of their mean size), and too low in 16. RPBE has no dispersion term, so can put a state that dispersion binds, as it does a large adsorbed molecule, far too high. The methods' agreement is therefore also counted without it."], "members": [{"member": "HCl", "note": "It's to the lowest product found. The path's own is +0.29 eV in r²SCAN+rVV10. r²SCAN+rVV10 chose that product, and in RPBE the record's other one is lower.", "r²SCAN+rVV10": 0.08, "HSE06-D3(BJ)": -0.06, "rev-vdW-DF2": 0.08, "RPBE": 0.12, "ωB97M-V": 0.07}, {"member": "HF", "note": "Its own record lists a doubt. It's to the lowest product found, which is at another bond or site than the path. The path's own is +0.20 eV in r²SCAN+rVV10. The lowest product also has Hf98–O113 formed, and Hf97–O113 parted, which its energy includes.", "r²SCAN+rVV10": -0.47, "HSE06-D3(BJ)": -0.4, "rev-vdW-DF2": -0.44, "RPBE": -0.57, "ωB97M-V": -0.44}], "agreement": {"margin": 0.03, "all methods but RPBE": {"on_each_member's_sign": {"agree": 1, "disagree": 1}, "on_each_pair's_order": {"agree": 1, "disagree": 0}}, "all methods": {"on_each_member's_sign": {"agree": 1, "disagree": 1}, "on_each_pair's_order": {"agree": 1, "disagree": 0}}, "HSE06-D3(BJ) against r²SCAN+rVV10": {"on_each_member's_sign": {"agree": 1, "disagree": 1}, "on_each_pair's_order": {"agree": 1, "disagree": 0}, "mean_difference": -0.035, "mean_absolute_difference_as_percent_of_the_mean_size": 38.2, "mean_absolute_difference_in_changes_between_members_as_percent_of_their_mean_size": 38.2}, "rev-vdW-DF2 against r²SCAN+rVV10": {"on_each_member's_sign": {"agree": 2, "disagree": 0}, "on_each_pair's_order": {"agree": 1, "disagree": 0}, "mean_difference": 0.015, "mean_absolute_difference_as_percent_of_the_mean_size": 5.5, "mean_absolute_difference_in_changes_between_members_as_percent_of_their_mean_size": 5.5}, "ωB97M-V against r²SCAN+rVV10": {"on_each_member's_sign": {"agree": 2, "disagree": 0}, "on_each_pair's_order": {"agree": 1, "disagree": 0}, "mean_difference": 0.01, "mean_absolute_difference_as_percent_of_the_mean_size": 7.3, "mean_absolute_difference_in_changes_between_members_as_percent_of_their_mean_size": 7.3}, "RPBE against r²SCAN+rVV10": {"on_each_member's_sign": {"agree": 2, "disagree": 0}, "on_each_pair's_order": {"agree": 1, "disagree": 0}, "mean_difference": -0.03, "mean_absolute_difference_as_percent_of_the_mean_size": 25.5, "mean_absolute_difference_in_changes_between_members_as_percent_of_their_mean_size": 25.5}}}]}